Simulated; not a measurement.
{"material": "amorphous SiO₂/largely crystalline HfO₂ with an oxide layer of 75% Gd and 25% B", "family": "dipole layers between amorphous silica and largely crystalline hafnia", "design": {"dopant": "B", "codopant": "Gd", "share": 75}, "added_cations_1e14_per_cm2": {"B": 1.81, "Gd": 5.44}, "method": "Learned potentials made this structure. NEP89 quenched the two films, and PET-MAD relaxed them, and then, with every mass set to 25 u, melted the middle of the stack at 5000 K, held it at 3200 K for 4.5 ps, cooled it to 1400 K in 9 ps and then to 100 K, and relaxed it. r²SCAN in VASP at 420 eV (PAW, Γ point, dipole correction) then relaxed it for up to 12 steps, towards 0.12 eV/Å. Atoms tagged 0 stayed where the potentials put them, and those tagged 2 moved as one body. A threshold shift is the vacuum step of a blank, which is the same stack with a layer of HfO₂, less this stack's. The learned potential is poor for open 4f shells, so it melted Y in place of Gd, and only the DFT relaxation tells the two apart. There Gd is trivalent, with its 4f electrons held in the core, so their levels are left out of the gap. Our DFT code has no PAW file of Eu, Gd or Yb with 4f in the core, so VASP calculated these cells. The undoped ones are our DFT code's.", "check_against_measurements": "This method missed its check: for six elements, differences between mean shifts were 0.32 V off, where 0.25 was allowed and predicting no change gives 0.44. That supports a large change's direction, and not its size. The other quantities are unchecked. No measured shift was compared for B. Measured with Gd alone, in other stacks: about −0.35 V from a cap of unknown dose, though +0.11 V without the gate's silicon overlayer (Caraveo-Frescas et al., Applied Physics Letters, 2012).", "limits": "There is no silicon channel, gate metal or fixed charge, and the layer was put at the interface by hand. The potentials have no explicit long-range electrostatics. PET-MAD's energies favour large dipoles more than r²SCAN's do, so it probably exaggerates differences between layers. The slab's free faces can set its gap. The melt's height is fixed by an assumed volume for each oxide, which the added thickness mostly repeats.", "note": "This is one small glass. Its step scatters from glass to glass by 0.6 to 1.2 V, depending on the layer, so only the mean of many is a prediction. A state's shares are of its weight inside VASP's PAW spheres, and another division would give other shares.", "zero_of_the_shifts": "The blank only adds HfO₂ to HfO₂, which should shift nothing, yet its vacuum step lies 0.26 ± 0.05 V from that of the stack with no layer, for an unknown cause. So the zero of these shifts is unsure by about that much, and those from the blank were mostly more negative than the measured ones.", "threshold_shift_of_all_cells_V": {"mean": -0.361, "standard_error": 0.087, "cells": 128, "mean_from_the_stack_with_no_layer": -0.096}, "r2SCAN": {"vacuum_step_hafnia_less_silica_eV": -0.005, "slab_gap_eV": 4.114, "highest_filled_state_shares": {"O": 0.95, "Si": 0.0, "Hf": 0.05, "Gd": 0.0, "B": 0.0}, "lowest_empty_state_shares": {"O": 0.31, "Si": 0.1, "Hf": 0.16, "Gd": 0.43, "B": 0.0}, "threshold_shift_V": -1.836, "largest_force_left_eV_per_angstrom": 0.959, "dopants": {"B": {"effective_coordination_number": 2.96, "oxygen_bond_angstrom": 1.379, "share_of_its_oxygens_on_Si": 0.5, "share_of_its_oxygens_on_Hf": 0.17}, "Gd": {"effective_coordination_number": 5.12, "oxygen_bond_angstrom": 2.283, "share_of_its_oxygens_on_Si": 0.31, "share_of_its_oxygens_on_Hf": 0.62}}, "Si_O_Si_bridges": 44, "oxygens_on_one_Si": 8, "O_O_bonds": 0}, "structure_from_the_learned_potentials": {"cell_angstrom": [10.5, 10.5, 29.0], "elements": "O Si O Si O O Si Si O Si O Si O O O O Si O O O O Si Si O O O Si O O O O O Si O O O O Si O O O O Si O O Si Si Si O O O Si O O Si O O O O O O Si Si O O O O O Si Si Si Si O Hf O O Hf O O O Hf Hf O O O Hf O Hf O Hf O O Hf O O O O Hf O O O O O Hf Hf O O Hf Hf O O Hf Hf O Hf O O Hf O O O O O O O O Hf O Hf O Hf O O O O O O Hf O O O Hf Hf Hf O O O Gd O Gd Gd B O O O O Gd O O Gd B O O Gd", "tags": "00111000011111000101011110011001010101110110101111110011011000000000001111222222211212111121222212111111212122222222212111122221112212121111211111111111111111111111", "positions_angstrom": [[10.264, 2.8, 5.351], [2.263, 7.018, 6.895], [5.732, 6.624, 14.832], [8.705, 0.096, 11.238], [1.634, 8.768, 10.483], [3.798, 2.827, 8.14], [10.419, 5.594, 7.39], [8.931, 3.667, 5.859], [3.517, 6.931, 5.892], [6.433, 7.335, 13.556], [5.633, 1.777, 9.74], [4.172, 2.496, 9.725], [7.99, 4.164, 11.536], [5.4, 9.876, 10.757], [2.628, 7.058, 8.476], [5.298, 7.05, 7.716], [6.586, 6.3, 8.308], [10.159, 1.128, 14.444], [7.691, 7.498, 8.373], [8.81, 6.43, 10.538], [1.378, 5.684, 6.712], [0.491, 2.162, 13.53], [4.521, 8.963, 11.72], [9.203, 2.578, 9.879], [10.311, 0.25, 10.822], [4.754, 1.205, 6.199], [3.985, 2.627, 6.536], [7.728, 0.081, 9.939], [1.587, 1.11, 12.859], [5.816, 10.239, 8.169], [1.142, 0.468, 5.981], [3.884, 7.738, 10.873], [9.658, 3.0, 8.421], [3.375, 9.982, 12.367], [2.437, 2.69, 5.987], [3.245, 4.713, 13.057], [10.167, 6.987, 8.167], [7.488, 5.625, 11.068], [5.711, 3.863, 13.254], [8.408, 9.386, 12.277], [7.506, 3.908, 5.073], [1.713, 6.251, 10.922], [6.159, 0.251, 9.644], [3.308, 9.922, 7.291], [10.268, 3.042, 12.368], [5.055, 7.336, 6.129], [0.44, 9.609, 9.828], [9.044, 7.378, 9.243], [6.466, 5.65, 9.798], [8.289, 1.483, 12.0], [9.556, 8.779, 9.76], [4.329, 3.682, 12.472], [1.452, 8.335, 6.387], [1.031, 9.946, 8.387], [2.457, 7.379, 10.094], [3.07, 1.435, 10.437], [5.306, 8.948, 5.905], [4.286, 3.72, 10.79], [6.803, 6.346, 12.324], [5.923, 6.235, 5.263], [10.247, 4.506, 8.573], [1.723, 9.815, 6.966], [6.281, 4.722, 5.834], [6.855, 5.044, 7.324], [4.933, 3.802, 5.906], [8.547, 2.899, 7.242], [9.44, 5.187, 6.169], [0.447, 2.175, 7.836], [0.943, 2.064, 6.266], [4.836, 10.209, 6.863], [3.022, 1.058, 12.032], [8.925, 2.866, 11.45], [2.455, 0.078, 18.358], [0.775, 9.294, 18.43], [0.672, 6.453, 23.863], [0.667, 8.895, 23.925], [9.422, 2.507, 23.502], [2.418, 6.502, 21.905], [4.168, 6.452, 23.862], [2.419, 1.254, 21.921], [2.418, 7.748, 23.494], [4.145, 4.098, 18.472], [9.543, 10.442, 18.358], [9.418, 9.227, 22.112], [5.684, 0.146, 18.314], [5.921, 2.507, 23.502], [4.186, 4.795, 16.439], [5.954, 1.529, 19.752], [2.554, 8.064, 18.002], [2.411, 6.719, 19.802], [5.916, 6.506, 21.904], [2.437, 2.886, 18.225], [0.671, 5.089, 22.387], [2.419, 3.972, 22.105], [7.67, 8.895, 23.927], [0.67, 3.651, 23.921], [7.652, 0.156, 20.206], [9.419, 7.75, 23.495], [5.892, 2.938, 18.062], [0.673, 7.865, 19.904], [7.656, 5.354, 20.234], [7.817, 4.672, 16.371], [5.393, 8.043, 17.784], [9.4, 6.74, 19.733], [4.169, 10.341, 22.403], [0.704, 0.063, 20.229], [9.422, 6.502, 21.908], [0.759, 4.022, 18.536], [7.67, 10.343, 22.405], [5.921, 3.977, 22.108], [7.671, 1.209, 23.88], [2.42, 2.504, 23.503], [0.669, 10.341, 22.404], [9.423, 3.973, 22.103], [7.673, 5.089, 22.384], [0.673, 1.208, 23.879], [4.167, 8.893, 23.923], [9.432, 1.396, 19.8], [4.171, 1.207, 23.878], [9.675, 2.48, 17.854], [4.138, 5.346, 20.203], [9.424, 5.212, 18.371], [7.765, 2.645, 19.793], [5.92, 9.231, 22.115], [7.673, 3.652, 23.918], [5.92, 1.258, 21.921], [5.919, 7.749, 23.494], [7.968, 0.119, 16.301], [5.896, 6.775, 19.793], [7.632, 7.82, 19.654], [4.169, 5.088, 22.386], [2.418, 9.227, 22.112], [5.933, 5.428, 18.345], [9.42, 1.254, 21.922], [9.648, 7.771, 17.804], [7.668, 6.454, 23.858], [2.402, 5.434, 18.276], [2.431, 1.513, 19.814], [0.702, 5.334, 20.22], [4.144, 0.135, 20.338], [4.169, 3.65, 23.919], [9.65, 0.915, 16.463], [4.113, 9.39, 18.723], [7.543, 4.167, 18.442], [1.18, 3.201, 14.569], [2.477, 7.682, 14.648], [0.629, 2.612, 20.021], [3.822, 6.925, 16.341], [0.553, 4.518, 16.475], [1.308, 9.541, 14.369], [5.93, 4.451, 15.269], [8.874, 8.589, 13.301], [0.171, 5.386, 14.387], [5.401, 8.447, 12.972], [7.914, 7.894, 14.058], [4.21, 2.624, 19.982], [1.774, 6.173, 13.053], [0.617, 9.937, 16.368], [10.189, 8.426, 13.594], [9.451, 6.109, 16.291], [0.663, 4.344, 15.137], [4.154, 7.908, 20.112], [3.947, 2.096, 12.81], [7.49, 9.423, 18.086]]}, "structure_after_r2SCAN": {"cell_angstrom": [10.5, 10.5, 29.0], "elements": "O Si O Si O O Si Si O Si O Si O O O O Si O O O O Si Si O O O Si O O O O O Si O O O O Si O O O O Si O O Si Si Si O O O Si O O Si O O O O O O Si Si O O O O O Si Si Si Si O Hf O O Hf O O O Hf Hf O O O Hf O Hf O Hf O O Hf O O O O Hf O O O O O Hf Hf O O Hf Hf O O Hf Hf O Hf O O Hf O O O O O O O O Hf O Hf O Hf O O O O O O Hf O O O Hf Hf Hf O O O Gd O Gd Gd B O O O O Gd O O Gd B O O Gd", "tags": "00111000011111000101011110011001010101110110101111110011011000000000001111222222211212111121222212111111212122222222212111122221112212121111211111111111111111111111", "positions_angstrom": [[10.264, 2.8, 5.351], [2.263, 7.018, 6.895], [5.641, 6.586, 14.659], [8.687, 0.122, 11.313], [1.559, 8.706, 10.494], [3.798, 2.827, 8.14], [10.419, 5.594, 7.39], [8.931, 3.667, 5.859], [3.517, 6.931, 5.892], [6.393, 7.394, 13.517], [5.661, 1.781, 9.724], [4.203, 2.51, 9.686], [7.984, 4.213, 11.503], [5.252, 9.841, 10.647], [2.628, 7.058, 8.476], [5.298, 7.05, 7.716], [6.586, 6.3, 8.308], [10.079, 0.96, 13.877], [7.691, 7.498, 8.373], [8.84, 6.445, 10.5], [1.378, 5.684, 6.712], [0.447, 2.178, 13.282], [4.454, 8.957, 11.699], [9.083, 2.536, 9.808], [10.306, 0.245, 10.869], [4.754, 1.205, 6.199], [3.985, 2.627, 6.536], [7.668, 0.006, 10.052], [1.825, 1.402, 12.816], [5.816, 10.239, 8.169], [1.142, 0.468, 5.981], [3.779, 7.685, 10.962], [9.658, 3.0, 8.421], [3.31, 9.997, 12.305], [2.437, 2.69, 5.987], [3.085, 4.306, 13.016], [10.167, 6.987, 8.167], [7.509, 5.679, 11.051], [5.774, 4.101, 13.01], [8.485, 9.421, 12.371], [7.506, 3.908, 5.073], [1.671, 6.135, 10.768], [6.133, 0.236, 9.653], [3.308, 9.922, 7.291], [10.326, 3.066, 12.091], [5.055, 7.336, 6.129], [0.419, 9.626, 9.826], [9.048, 7.407, 9.228], [6.457, 5.683, 9.806], [8.239, 1.55, 11.977], [9.532, 8.828, 9.703], [4.404, 3.627, 12.358], [1.452, 8.335, 6.387], [1.031, 9.946, 8.387], [2.411, 7.34, 10.072], [3.105, 1.448, 10.362], [5.306, 8.948, 5.905], [4.287, 3.773, 10.691], [6.91, 6.509, 12.272], [5.923, 6.235, 5.263], [10.247, 4.506, 8.573], [1.723, 9.815, 6.966], [6.281, 4.722, 5.834], [6.855, 5.044, 7.324], [4.933, 3.802, 5.906], [8.547, 2.899, 7.242], [9.44, 5.187, 6.169], [0.447, 2.175, 7.836], [0.943, 2.064, 6.266], [4.836, 10.209, 6.863], [3.172, 1.109, 11.955], [8.876, 2.905, 11.367], [2.571, 0.536, 17.862], [0.893, 9.756, 17.961], [0.776, 6.909, 23.318], [0.771, 9.351, 23.38], [9.526, 2.963, 22.957], [2.522, 6.958, 21.36], [4.272, 6.908, 23.317], [2.523, 1.711, 21.376], [2.522, 8.204, 22.949], [4.229, 4.49, 18.059], [9.68, 10.915, 17.829], [9.522, 9.683, 21.567], [5.767, 0.616, 17.761], [6.025, 2.963, 22.957], [4.106, 4.879, 16.032], [6.077, 1.955, 19.217], [2.652, 8.527, 17.563], [2.519, 7.203, 19.316], [6.02, 6.962, 21.359], [2.502, 3.351, 17.813], [0.775, 5.546, 21.842], [2.523, 4.429, 21.56], [7.774, 9.351, 23.382], [0.774, 4.108, 23.376], [7.756, 0.62, 19.654], [9.523, 8.207, 22.95], [6.015, 3.385, 17.509], [0.764, 8.318, 19.401], [7.726, 5.818, 19.699], [7.95, 5.04, 15.931], [5.555, 8.456, 17.404], [9.498, 7.22, 19.214], [4.273, 10.798, 21.858], [0.811, 0.524, 19.707], [9.526, 6.959, 21.363], [0.839, 4.481, 18.08], [7.774, 10.799, 21.86], [6.025, 4.434, 21.562], [7.775, 1.666, 23.335], [2.524, 2.961, 22.958], [0.773, 10.798, 21.858], [9.527, 4.429, 21.558], [7.777, 5.545, 21.839], [0.777, 1.664, 23.334], [4.271, 9.349, 23.378], [9.547, 1.866, 19.274], [4.275, 1.663, 23.333], [9.879, 2.935, 17.361], [4.25, 5.81, 19.706], [9.512, 5.69, 17.875], [7.88, 3.092, 19.238], [6.024, 9.687, 21.57], [7.777, 4.108, 23.372], [6.024, 1.715, 21.376], [6.023, 8.205, 22.949], [8.092, 0.682, 15.808], [5.988, 7.245, 19.245], [7.748, 8.27, 19.184], [4.273, 5.545, 21.841], [2.522, 9.684, 21.567], [5.973, 5.86, 17.792], [9.524, 1.71, 21.377], [9.742, 8.238, 17.304], [7.772, 6.911, 23.313], [2.583, 5.922, 17.782], [2.523, 1.946, 19.312], [0.823, 5.806, 19.695], [4.265, 0.575, 19.804], [4.273, 4.106, 23.374], [9.822, 1.356, 15.979], [4.23, 9.837, 18.22], [7.658, 4.653, 17.979], [0.602, 3.099, 14.659], [2.474, 7.749, 14.376], [0.707, 3.066, 19.56], [3.833, 7.069, 16.041], [0.701, 5.068, 16.076], [1.339, 9.654, 14.008], [5.979, 4.357, 15.168], [8.818, 8.661, 13.456], [0.087, 5.38, 13.878], [5.406, 8.538, 12.917], [7.781, 8.02, 14.167], [4.342, 3.027, 19.476], [1.964, 6.099, 12.893], [0.792, 10.367, 15.935], [10.059, 8.331, 13.904], [9.464, 6.621, 15.698], [0.484, 4.512, 14.859], [4.258, 8.366, 19.627], [4.39, 1.947, 12.61], [7.601, 9.867, 17.566]]}, "run_times": ["melt and quench of 2 cells with the learned potential PET-MAD, 64 runs (164 atoms): 2,567 to 9,556 s each on 4 vCPUs (AMD EPYC, Intel Xeon).", "r²SCAN relaxation in VASP, 128 runs (164 atoms): 756 to 5,720 s each on 16 vCPUs (AMD EPYC, Intel Xeon).", "HSE06 single point in VASP, 4 runs (164 atoms): 1,456 to 2,248 s each on 16 vCPUs (AMD EPYC, Intel Xeon)."]}